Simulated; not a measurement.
{"formula": "Ni2MnSnO6", "space_group": "R3", "property": "phonon spectrum", "method": {"name": "harmonic phonons by finite displacements in r²SCAN+U", "program": "The DFT code for the forces and phonopy 4.13 for the interpolation, with our own scripts for the force constants and sums", "known_error": "In our tests of r²SCAN on magnetic insulators, mostly with a U, the highest optical frequency at Γ, without any longitudinal shift, was typically 1% from the measured one and at worst 35% (17 crystals), and the entropy, which lacks the spins' part, up to 22% too low (4)."}, "notes": ["The force constants are from frozen waves at 4 distinct wavevectors, on a superlattice that is at least 10 Å across.", "The LO–TO splitting is from Born charges and ε∞ found by perturbation theory with PBEsol+U, on the crystal as relaxed in PBEsol+U, with a U of 3.9 eV on Mn and 6.2 eV on Ni, so the longitudinal modes and the highest frequency are less sure than the rest.", "The optical frequencies at Γ are without the shift of the longitudinal modes.", "The sums over the modes are given whether or not the crystal survives to each temperature, and leave out anharmonicity, thermal expansion and the spins' part.", "The forces are those of its calculated ferrimagnetic order at 0 K.", "An instability between the calculated wavevectors could be missed, as could a weak one to a uniform strain.", "The Debye temperature is that of a Debye spectrum with the same mean frequency, and can lie far from the usual one, which rests on the sound waves.", "The dispersion's lines are in the reciprocal axes of the conventional cell, and run from Γ up to the wave that doubles the primitive cell. A point with * is interpolated, which is least sure for the lowest branches, and can make a real mode imaginary. At ζ = 0 the longitudinal modes have their shift for that direction.", "Wavevectors q are in the reciprocal axes of the conventional cell.", "The values leave out spin–orbit coupling.", "The remaining notes are on the crystal's structure and ground state.", "In our tests on oxides, the gap in r²SCAN with a U missed measured ones by 0.5 eV on average, and was about as often too wide as too narrow.", "r²SCAN+U can choose the wrong magnetic order, or give one to a crystal that really has none."], "values": {"has_imaginary_modes": false, "highest_frequency_cm-1": 704, "optical_frequencies_at_gamma_cm-1": [180, 216, 216, 238, 244, 244, 296, 296, 308, 323, 323, 367, 367, 385, 420, 457, 457, 461, 491, 491, 544, 544, 548, 567, 633, 633, 690], "highest_longitudinal_frequency_at_gamma_cm-1": 693, "frequencies_at_zone_boundary_cm-1": {"q = (0, 1/2, 1)": [120, 131, 155, 182, 184, 197, 211, 218, 244, 281, 305, 312, 339, 348, 357, 371, 381, 400, 441, 469, 481, 506, 513, 534, 562, 571, 599, 627, 661, 681], "q = (1/2, 0, 1/2)": [125, 137, 144, 159, 176, 207, 244, 247, 265, 275, 291, 301, 314, 334, 357, 378, 399, 406, 433, 468, 472, 489, 504, 524, 537, 577, 607, 633, 682, 698], "q = (0, 0, 3/2)": [130, 130, 159, 159, 162, 206, 233, 254, 254, 283, 299, 299, 343, 343, 360, 360, 391, 405, 457, 457, 482, 482, 513, 541, 541, 553, 631, 631, 667, 704]}, "dispersion_cm-1": {"(ζ, 0, 0)": {"ζ = 0": [0, 0, 0, 180, 216, 219, 238, 244, 246, 296, 301, 308, 323, 331, 367, 369, 385, 420, 457, 461, 467, 491, 529, 544, 548, 567, 589, 633, 681, 690], "ζ = 3/4*": [112, 118, 155, 179, 192, 197, 218, 240, 249, 292, 298, 307, 328, 341, 357, 371, 390, 402, 449, 468, 475, 495, 514, 530, 543, 572, 602, 635, 671, 696], "ζ = 3/2": [120, 131, 155, 182, 184, 197, 211, 218, 244, 281, 305, 312, 339, 348, 357, 371, 381, 400, 441, 469, 481, 506, 513, 534, 562, 571, 599, 627, 661, 681]}, "(ζ, ζ, 0)": {"ζ = 0": [0, 0, 0, 180, 216, 219, 238, 244, 246, 296, 301, 308, 323, 331, 367, 369, 385, 420, 457, 461, 467, 491, 529, 544, 548, 567, 589, 633, 681, 690], "ζ = 1/3*": [126, 138, 152, 166, 177, 208, 212, 226, 268, 287, 300, 303, 326, 336, 361, 369, 394, 403, 440, 466, 479, 491, 507, 525, 549, 582, 601, 626, 676, 690], "ζ = 1/2": [120, 131, 155, 182, 184, 197, 211, 218, 244, 281, 305, 312, 339, 348, 357, 371, 381, 400, 441, 469, 481, 506, 513, 534, 562, 571, 599, 627, 661, 681]}, "(0, 0, ζ)": {"ζ = 0": [0, 0, 0, 182, 216, 216, 240, 244, 244, 296, 296, 323, 323, 344, 367, 367, 391, 425, 457, 457, 488, 491, 491, 544, 544, 557, 633, 633, 656, 693], "ζ = 3/4*": [77, 78, 123, 182, 193, 199, 234, 241, 251, 297, 306, 321, 324, 331, 361, 373, 387, 418, 449, 467, 481, 488, 501, 535, 553, 555, 623, 640, 661, 699], "ζ = 3/2": [130, 130, 159, 159, 162, 206, 233, 254, 254, 283, 299, 299, 343, 343, 360, 360, 391, 405, 457, 457, 482, 482, 513, 541, 541, 553, 631, 631, 667, 704]}}, "density_of_states": {"bin_width_cm-1": 40, "percent_of_modes": [0, 1, 3, 7, 7, 9, 4, 10, 8, 9, 4, 8, 8, 7, 5, 5, 3, 4]}, "mean_frequency_cm-1": 379, "mean_frequency_by_element_cm-1": {"Ni": 234, "Mn": 330, "Sn": 206, "O": 464}, "debye_temperature_of_the_mean_frequency_K": 727, "widest_gap_cm-1": 16, "branch_groups": [{"branches": 18, "range_cm-1": [0, 425], "kinetic_energy_percent": {"O": 39, "Ni": 32, "Sn": 16, "Mn": 13}}, {"branches": 10, "range_cm-1": [433, 640], "kinetic_energy_percent": {"O": 91}}, {"branches": 2, "range_cm-1": [656, 704], "kinetic_energy_percent": {"O": 94}}], "zero_point_energy_meV_per_atom": 70.5, "vibrational_free_energy_meV_per_atom": {"50 K": 70, "100 K": 70, "200 K": 63, "298 K": 50, "600 K": -27, "1000 K": -183}, "vibrational_entropy_J_per_K_mol_atoms": {"50 K": 0.5, "100 K": 2.9, "200 K": 9.8, "298 K": 16.4, "600 K": 31.2, "1000 K": 43.3}, "isochoric_heat_capacity_J_per_K_mol_atoms": {"50 K": 1.5, "100 K": 6.0, "200 K": 14.2, "298 K": 18.7, "600 K": 23.0, "1000 K": 24.2}, "isochoric_specific_heat_at_298_K_J_per_g_K": 0.482, "mean_on_site_force_constant_N_per_m": {"Ni": 217, "Mn": 405, "Sn": 391, "O": 221}, "rms_displacement_along_one_axis_at_298_K_Å": {"Ni": 0.061, "Mn": 0.052, "Sn": 0.054, "O": 0.067}, "rms_displacement_along_one_axis_at_0_K_Å": {"Ni": 0.038, "Mn": 0.034, "Sn": 0.029, "O": 0.051}, "rms_displacement_by_axis_at_298_K_Å": {"Ni": {"c": 0.064, "perpendicular to c": 0.06}, "Mn": {"c": 0.053, "perpendicular to c": 0.051}, "Sn": {"c": 0.055, "perpendicular to c": 0.053}, "O": {"c": 0.071, "perpendicular to c": 0.066}}}, "structure": {"cell": {"a": 5.086, "c": 13.675}, "sites": [["Ni", "3a", 0, 0, 0], ["Ni", "3a", 0, 0, 0.4973], ["Mn", "3a", 0, 0, 0.699], ["Sn", "3a", 0, 0, 0.204], ["O", "9b", 0.0331, 0.6931, 0.7674], ["O", "9b", 0.0436, 0.3721, 0.2722]], "relaxed_in": "r²SCAN+U (U = 2.4 eV on Ni and 1.7 eV on Mn)", "starting_structure": "a calculated one from the Alexandria database"}, "ground_state": {"method": "r²SCAN+U", "program": "dft", "energy_above_hull_meV_per_atom": 64, "magnetic_order": "ferrimagnetic"}, "notes_on_the_results": {"notes": ["The zone's boundary is listed only where a wave doubles the cell. The softest mode there has 52% of its kinetic energy on Sn, 24% on Ni and 15% on O. Sn moves furthest."]}, "run_times": {"this_property": ["r²SCAN+U single point (10 atoms, 6×6×6 k-mesh, spin-polarised): 28 s on 4 vCPUs (AMD EPYC).", "r²SCAN+U single point, 92 runs (spin-polarised): from 11 s (10 atoms, 6×6×6 k-mesh) to 40 s (20 atoms, 108 k-points) on 16 vCPUs (AMD EPYC), summing to 39 min.", "PBEsol+U single point, 2 runs (10 atoms, spin-polarised): 9 s (98 k-points) and 18 s (432 k-points) on 4 vCPUs (AMD EPYC).", "PBEsol+U relaxation (10 atoms, 98 k-points, spin-polarised, 6 steps): 15 s on 4 vCPUs (AMD EPYC).", "PBEsol+U single point with band energies (10 atoms, 432 k-points, bands at 92 k-points, spin-polarised): 11 s on 16 vCPUs (AMD EPYC).", "PBEsol+U single point with band energies, 2 runs (10 atoms, 432 k-points, spin-polarised): 25 s (bands at 45 k-points) and 27 s (bands at 68 k-points) on 4 vCPUs (AMD EPYC).", "PBEsol+U DFPT permittivity and Born charges with their ground state (10 atoms, 6×6×6 k-mesh, further k-points of its own for the field's response, spin-polarised): 29 s on 16 vCPUs (AMD EPYC).", "phonopy, phonon spectrum and thermal properties from given force constants (10 atoms): 5 s on 4 vCPUs (AMD EPYC).", "phonopy, phonon density of states from given force constants (10 atoms): 3 s on 4 vCPUs (AMD EPYC).", "phonopy, phonon dispersion from given force constants (10 atoms): 2 s on 4 vCPUs (AMD EPYC).", "Together these used 11 vCPU-hours."]}}